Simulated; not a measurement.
{"formula": "Ba2Cu2Zn15", "space_group": "R-3m", "property": "plasma frequency and Fermi velocity", "method": {"name": "r²SCAN", "program": "The DFT code and BoltzTraP2 26.3.1", "known_error": "In our tests on 28 metals, its plasma frequencies missed the measured ones by 13% in the median and were mostly too high, most of all in the magnets Fe and FeSn, at 1.7 and 2.6 times the measured."}, "notes": ["BoltzTraP2 interpolated the bands from 1353 irreducible k-points. The sums over the Fermi surface are at 300 K, without spin–orbit coupling. The plasma frequency is Drude's, unscreened. All electrons are taken to have one mean free path λ, which isn't calculated. Correlations that make electrons heavier are left out."], "structure": {"cell": {"a": 9.189, "c": 13.404}, "sites": [["Ba", "6c", 0, 0, 0.3437], ["Cu", "6c", 0, 0, 0.0971], ["Zn", "9d", 0.5, 0, 0.5], ["Zn", "18f", 0.2757, 0, 0], ["Zn", "18h", 0.1607, 0.8393, 0.1747]], "relaxed_in": "r²SCAN", "starting_structure": "a calculated one from the Alexandria database"}, "values": {"plasma_frequency_eV": 4.11, "rms_fermi_velocity_1e5_m_per_s": 5.27, "resistivity_times_mean_free_path_1e-16_ohm_m2": 17.0, "lowest_plasma_frequency_eV": 3.74, "highest_plasma_frequency_eV": 4.76, "resistivity_times_mean_free_path_along_best_axis_1e-16_ohm_m2": 13.1, "resistivity_times_mean_free_path_along_worst_axis_1e-16_ohm_m2": 20.1}, "ground_state": {"method": "r²SCAN", "program": "dft", "energy_above_hull_meV_per_atom": 89, "magnetic_order": "none"}, "notes_on_the_results": {"notes": ["The plasma frequency is 3.74 eV in the ab plane and 4.76 along c, with a root mean square of 4.11. On their own k-mesh, these sums have 0.40 states per eV and atom at the Fermi level.", "The resistivity times λ is 20.1 × 10⁻¹⁶ Ω m² in the ab plane and 13.1 along c, with a harmonic mean of 17.0."]}, "run_times": {"this_property": ["r²SCAN single point with band energies, 9 runs (19 atoms, 175 k-points): from 13 s (bands at 35 k-points) to 3.1 min (bands at 320 k-points) on 16 vCPUs (Intel Xeon), summing to 14 min.", "BoltzTraP2, band interpolation and Boltzmann transport, 5 runs (19 atoms): from 2 s (6 bands, 35 irreducible k-points) to 12 s (7 bands, 1,353 irreducible k-points) on 4 vCPUs, summing to 27 s.", "Together these used 3.8 vCPU-hours."]}}